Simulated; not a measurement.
{"formula": "Hf2Co2Ni", "space_group": "Immm", "property": "Bader charges", "method": {"name": "r²SCAN, with Bader's analysis of the density", "program": "our DFT code", "known_error": "In our tests on over 100 crystals, our DFT code's and VASP's mean charges of an element differed by 0.01 e in the median, and by about 0.3 e at most, in perchlorates, where our DFT code's match a calculation with all the electrons."}, "notes": ["A Bader charge is not an oxidation state: in a salt it's usually smaller, and in an alloy it also counts how the atoms share the space.", "Our own script averages the atoms' charges, and gives any maximum of the density on a bond between two like atoms of a non-metal or metalloid to those atoms.", "Electrons between the atoms, as in an electride, count as an atom's unless the density has a maximum there.", "The values leave out spin–orbit coupling.", "The remaining notes are on the crystal's structure and ground state.", "r²SCAN puts the magnetic metals Cr, Fe and Co too low in energy beside many of their compounds, so one that has been made can seem unstable, most of all where that element is among its competing phases.", "r²SCAN can give a metal moments that are too large, or that the real one lacks, and can choose the wrong order."], "values": {"mean_charges_e": {"Hf": 1.47, "Co": -1.11, "Ni": -0.72}, "mean_basin_volumes_Å3": {"Hf": 14.0, "Co": 15.3, "Ni": 14.9}}, "structure": {"cell": {"a": 4.001, "b": 5.006, "c": 7.34}, "sites": [["Hf", "4i", 0, 0, 0.2898], ["Co", "4g", 0, 0.2794, 0], ["Ni", "2b", 0, 0.5, 0.5]], "relaxed_in": "r²SCAN", "starting_structure": "a calculated one from the Alexandria database"}, "ground_state": {"method": "r²SCAN", "program": "our DFT code", "energy_above_hull_meV_per_atom": 158, "magnetic_order": "antiferromagnetic"}, "run_times": {"this_property": ["Our DFT code, r²SCAN single point with Bader charges (10 atoms, 640 k-points, spin-polarised): 57 s on 16 vCPUs (AMD EPYC)."]}}